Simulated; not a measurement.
{"material": "amorphous ScTaO₄ on Si", "family": "amorphous insulators on silicon, germanium and other cubic channels", "design": {"channel": "Si", "host": "Sc", "guest": "Ta", "share": 0.5, "nitrogen": 0}, "what": "one periodic stack of amorphous ScTaO₄ and Si(001), with two interfaces", "formula": "Sc19Ta19O92Si88", "method": "A stack is periodic, with two abrupt interfaces on Si(001), and has no native oxide, interlayer, hydrogen or fixed charge. The insulator has just enough extra anions to take the electrons of the faces' cut bonds. The insulator was melted and quenched between the faces by the learned potential PET-MAD, with every mass set to 25 u, under restraints that keep the channel whole, its back bonds free of anions, the anions apart and the film unpolarised. Then r²SCAN relaxed it for up to about eight steps at one k-point, with the channel's inner planes held, and lined up the two sides by the potentials at their atoms. The insulator's edges are medians over 6 cells of the glass alone, which PET-MAD quenched and r²SCAN relaxed. They are from PBE0 with 1/ε∞ of exact exchange, in one snapshot of PET-MAD's zero-point and 300 K vibrations. The channel's edges are HSE06's at r²SCAN's lattice, with the valence edge raised as spin–orbit coupling raises r²SCAN's. The code is our DFT code, but for the channel's lattice and spin–orbit shift and the glass's ε∞, which are VASP's.", "check_against_measurements": {"summary": "This method failed its check, against internal photoemission from one group on 12 channels and photoemission from seven groups on silicon. Between channels, a change in the insulator's conduction edge over the channel's valence edge was 0.68 eV off (root mean square), where 0.5 was allowed and predicting no change gives 0.70. A change of insulator was 0.69 eV off for electrons, against 0.64, and 0.87 for holes, against 0.92. Without silica, both were about twice as far off as predicting no change. Against internal photoemission, the conduction edges of insulators other than silica lay 0.5 eV too low on silicon, on average, and 0.5 eV too high on germanium. Barriers for holes were 0.7 eV too high on average, and Al₂O₃'s and HfO₂'s on silicon 0.9 to 2.3 eV too high. Nine of the alloy channels weren't compared, SiGe among them. The channel's gap, which the barrier for electrons subtracts, is unchecked, as are the density, the permittivity and the bonds.", "properties": {}}, "caveats": ["The potential feels no long-range field, and it sets where the ions near the interface end up, and so the interface's dipole. Melting eight pairs again in r²SCAN moved their mean barriers by up to 0.7 eV, and the standard errors leave that out.", "A stack has a gap if r²SCAN gives it over 0.3 eV at its one k-point. The others are averaged in, and the mean is unsound if they are the majority.", "By our own rule, a cell is partly crystallised if its cations' strongest Bragg peak is over half a perfect crystal's. Glassy ones have 0.15 to 0.4 of it, and some lie between.", "The hybrid's gaps of these glasses can miss those of real films by about 2 eV either way. Silica's is 9.9 eV against a measured 8.9 (Afanas'ev and Stesmans, 2000)."], "against_photoemission": "This very pair wasn't compared. In the check's LaScO₃ on Si, the insulator's conduction edge over the channel's valence edge is 0.18 eV below one group's measured value, and the barrier for holes is within 0.1 eV of what follows from that group's gap of the insulator. In the check's Sc₂O₃ on Si, the insulator's conduction edge over the channel's valence edge is 0.33 eV below one group's measured value, and the barrier for holes is 0.51 eV above what follows from that group's gap of the insulator. In the check's Ta₂O₅ on Si, the barrier for holes is 0.53 eV above one group's measured value. This design may miss by another amount.", "this_stack": {"electron_barrier_ev": 1.033, "hole_barrier_ev": 3.594, "r2scan_gap_at_one_k_point_ev": 1.184}, "mean_of_all_stacks": {"electron_barrier_ev": 0.78, "hole_barrier_ev": 3.846, "percent_with_a_gap": 80.0}, "partly_crystallised": false, "strongest_bragg_peak_of_the_cations": 0.285, "mean_atom_of_the_channel_faces": {"bonds_to_insulator_anions": 2.0, "bonds_to_insulator_cations": 0.0, "bonds_along_the_face": 0.0, "share_with_under_four_bonds": 0.0}, "largest_force_left_ev_angstrom": 0.114, "quench_ps": 13.8, "structure_from_learned_potential": {"lattice_angstrom": [[10.88, 0.0, 0.0], [0.0, 10.88, 0.0], [0.0, 0.0, 31.162]], "sites_fractional": [["Si", 0.9863, 0.984, 0.4396], ["Si", 0.2682, 0.29, 0.4396], ["Si", 0.9637, 0.4817, 0.4411], ["Si", 0.271, 0.7549, 0.4376], ["Si", 0.4706, 0.9702, 0.442], ["Si", 0.7621, 0.2719, 0.4287], ["Si", 0.4984, 0.4791, 0.4379], ["Si", 0.7705, 0.7847, 0.438], ["Si", 0.1206, 0.3861, 0.3953], ["Si", 0.3698, 0.1271, 0.3999], ["Si", 0.1269, 0.8711, 0.3959], ["Si", 0.3894, 0.6269, 0.3939], ["Si", 0.6217, 0.3765, 0.3873], ["Si", 0.88, 0.123, 0.3934], ["Si", 0.6235, 0.8835, 0.395], ["Si", 0.8709, 0.6314, 0.3959], ["Si", 0.0034, 0.2524, 0.3503], ["Si", 0.2485, 0.002, 0.352], ["Si", 0.0016, 0.7489, 0.3507], ["Si", 0.2529, 0.5052, 0.3508], ["Si", 0.4943, 0.2432, 0.3499], ["Si", 0.7496, 0.0041, 0.3498], ["Si", 0.5062, 0.7538, 0.3495], ["Si", 0.7513, 0.5063, 0.3488], ["Si", 0.125, 0.125, 0.3055], ["Si", 0.375, 0.375, 0.3055], ["Si", 0.125, 0.625, 0.3055], ["Si", 0.375, 0.875, 0.3055], ["Si", 0.625, 0.125, 0.3055], ["Si", 0.875, 0.375, 0.3055], ["Si", 0.625, 0.625, 0.3055], ["Si", 0.875, 0.875, 0.3055], ["Si", 0.0, 0.0, 0.2619], ["Si", 0.25, 0.25, 0.2619], ["Si", 0.0, 0.5, 0.2619], ["Si", 0.25, 0.75, 0.2619], ["Si", 0.5, 0.0, 0.2619], ["Si", 0.75, 0.25, 0.2619], ["Si", 0.5, 0.5, 0.2619], ["Si", 0.75, 0.75, 0.2619], ["Si", 0.125, 0.375, 0.2182], ["Si", 0.375, 0.125, 0.2182], ["Si", 0.125, 0.875, 0.2182], ["Si", 0.375, 0.625, 0.2182], ["Si", 0.625, 0.375, 0.2182], ["Si", 0.875, 0.125, 0.2182], ["Si", 0.625, 0.875, 0.2182], ["Si", 0.875, 0.625, 0.2182], ["Si", 0.0, 0.25, 0.1746], ["Si", 0.25, 0.0, 0.1746], ["Si", 0.0, 0.75, 0.1746], ["Si", 0.25, 0.5, 0.1746], ["Si", 0.5, 0.25, 0.1746], ["Si", 0.75, 0.0, 0.1746], ["Si", 0.5, 0.75, 0.1746], ["Si", 0.75, 0.5, 0.1746], ["Si", 0.125, 0.125, 0.1309], ["Si", 0.375, 0.375, 0.1309], ["Si", 0.125, 0.625, 0.1309], ["Si", 0.375, 0.875, 0.1309], ["Si", 0.625, 0.125, 0.1309], ["Si", 0.875, 0.375, 0.1309], ["Si", 0.625, 0.625, 0.1309], ["Si", 0.875, 0.875, 0.1309], ["Si", 0.0062, 0.9983, 0.0867], ["Si", 0.2467, 0.2516, 0.0878], ["Si", 0.0041, 0.4991, 0.0873], ["Si", 0.2518, 0.7482, 0.0857], ["Si", 0.5068, 0.9977, 0.0867], ["Si", 0.751, 0.2466, 0.086], ["Si", 0.5045, 0.4983, 0.0854], ["Si", 0.7488, 0.7494, 0.0867], ["Si", 0.13, 0.3784, 0.0418], ["Si", 0.3763, 0.127, 0.0476], ["Si", 0.1322, 0.8779, 0.0408], ["Si", 0.3797, 0.6245, 0.0414], ["Si", 0.6298, 0.3716, 0.0403], ["Si", 0.8857, 0.1261, 0.0433], ["Si", 0.6348, 0.8775, 0.0398], ["Si", 0.875, 0.621, 0.0453], ["Si", 0.9869, 0.2718, 0.9985], ["Si", 0.2809, 0.9931, 0.9992], ["Si", 0.9895, 0.7567, 0.003], ["Si", 0.2812, 0.4749, 0.9972], ["Si", 0.479, 0.2604, 0.0012], ["Si", 0.7956, 0.9769, 0.9989], ["Si", 0.4822, 0.7742, 0.9995], ["Si", 0.7769, 0.479, 0.9981], ["O", 0.5301, 0.8246, 0.8272], ["O", 0.5127, 0.1743, 0.9594], ["Sc", 0.6851, 0.1398, 0.8301], ["O", 0.7408, 0.5923, 0.7622], ["Sc", 0.9478, 0.5356, 0.559], ["Sc", 0.1388, 0.4051, 0.8029], ["O", 0.2321, 0.8242, 0.8122], ["O", 0.8144, 0.5069, 0.8442], ["O", 0.8358, 0.3901, 0.7271], ["O", 0.1432, 0.3645, 0.7354], ["Ta", 0.3088, 0.874, 0.6789], ["Ta", 0.449, 0.0684, 0.9152], ["O", 0.9519, 0.377, 0.8045], ["Sc", 0.7816, 0.6128, 0.8998], ["Ta", 0.9226, 0.3686, 0.8677], ["O", 0.9551, 0.4997, 0.9106], ["Ta", 0.9615, 0.9531, 0.7194], ["O", 0.7823, 0.0319, 0.95], ["O", 0.0939, 0.5104, 0.6635], ["Sc", 0.5967, 0.6475, 0.8072], ["O", 0.8448, 0.7847, 0.9001], ["O", 0.0066, 0.519, 0.4894], ["Ta", 0.4231, 0.4354, 0.5822], ["O", 0.7397, 0.2535, 0.7824], ["O", 0.0445, 0.6778, 0.9637], ["O", 0.3606, 0.9211, 0.892], ["O", 0.027, 0.9369, 0.7732], ["O", 0.679, 0.2411, 0.4717], ["O", 0.3106, 0.3047, 0.5961], ["Sc", 0.2079, 0.9785, 0.7766], ["Sc", 0.8825, 0.1951, 0.6025], ["O", 0.4907, 0.2351, 0.79], ["O", 0.3754, 0.5154, 0.6396], ["O", 0.1377, 0.0263, 0.7066], ["O", 0.0742, 0.2859, 0.8657], ["O", 0.8778, 0.3707, 0.9869], ["O", 0.8696, 0.6115, 0.6828], ["Ta", 0.5022, 0.4629, 0.6782], ["Sc", 0.2064, 0.5367, 0.7145], ["O", 0.5293, 0.3338, 0.6371], ["O", 0.3377, 0.0211, 0.6467], ["O", 0.3236, 0.1984, 0.8884], ["Sc", 0.7281, 0.2173, 0.7126], ["O", 0.0679, 0.2583, 0.6642], ["Ta", 0.7863, 0.4207, 0.7839], ["O", 0.6128, 0.4491, 0.8076], ["O", 0.7165, 0.7637, 0.5748], ["O", 0.1997, 0.0669, 0.8395], ["O", 0.8947, 0.8657, 0.9856], ["O", 0.7058, 0.7352, 0.4806], ["O", 0.9341, 0.4084, 0.6052], ["O", 0.5173, 0.7246, 0.9518], ["O", 0.5521, 0.5735, 0.5823], ["O", 0.9509, 0.7064, 0.5956], ["O", 0.5903, 0.7673, 0.747], ["Ta", 0.6841, 0.3453, 0.5211], ["Ta", 0.8673, 0.9513, 0.9038], ["Sc", 0.1426, 0.1383, 0.5237], ["O", 0.2351, 0.1683, 0.7677], ["O", 0.7101, 0.8078, 0.6564], ["O", 0.1163, 0.7365, 0.8853], ["Ta", 0.4541, 0.1623, 0.6442], ["O", 0.2727, 0.062, 0.9521], ["Sc", 0.6452, 0.6344, 0.5268], ["O", 0.2332, 0.5208, 0.9501], ["O", 0.0555, 0.2051, 0.5738], ["O", 0.5358, 0.3323, 0.5489], ["O", 0.8596, 0.3734, 0.4492], ["O", 0.5164, 0.1305, 0.8617], ["Sc", 0.1276, 0.3536, 0.6063], ["O", 0.5794, 0.4985, 0.4818], ["O", 0.7777, 0.2448, 0.5539], ["Ta", 0.7403, 0.7002, 0.712], ["O", 0.6223, 0.6678, 0.8729], ["O", 0.7962, 0.0113, 0.8554], ["O", 0.6094, 0.596, 0.6748], ["O", 0.7317, 0.543, 0.9547], ["Sc", 0.1906, 0.896, 0.8689], ["O", 0.2055, 0.2822, 0.4878], ["Ta", 0.5185, 0.9128, 0.7759], ["O", 0.4286, 0.5787, 0.7983], ["Ta", 0.8331, 0.8404, 0.6127], ["O", 0.96, 0.8611, 0.6617], ["O", 0.3836, 0.8854, 0.9895], ["O", 0.5158, 0.0107, 0.4911], ["O", 0.2197, 0.6669, 0.4748], ["O", 0.3826, 0.368, 0.986], ["O", 0.5109, 0.0994, 0.589], ["Sc", 0.1433, 0.1558, 0.9066], ["O", 0.1229, 0.4902, 0.5615], ["O", 0.6427, 0.0221, 0.7773], ["O", 0.8467, 0.0027, 0.598], ["O", 0.4299, 0.7834, 0.6568], ["O", 0.2854, 0.0279, 0.5409], ["O", 0.1691, 0.57, 0.7745], ["Ta", 0.4481, 0.9914, 0.5472], ["O", 0.0374, 0.9908, 0.901], ["Sc", 0.2643, 0.649, 0.8251], ["Ta", 0.3493, 0.1741, 0.8268], ["O", 0.8783, 0.8836, 0.4516], ["O", 0.3183, 0.3556, 0.8131], ["O", 0.8063, 0.2604, 0.6571], ["O", 0.7983, 0.259, 0.8711], ["O", 0.3667, 0.9032, 0.7337], ["O", 0.3634, 0.6858, 0.8798], ["O", 0.3523, 0.509, 0.5368], ["O", 0.3955, 0.0188, 0.8], ["O", 0.8666, 0.0888, 0.7188], ["Ta", 0.1815, 0.2098, 0.7091], ["O", 0.4757, 0.8374, 0.5683], ["O", 0.5732, 0.1221, 0.6812], ["O", 0.1575, 0.5163, 0.8584], ["O", 0.0452, 0.0481, 0.4813], ["O", 0.57, 0.9446, 0.9154], ["O", 0.3814, 0.4776, 0.7246], ["Ta", 0.1105, 0.5887, 0.9133], ["O", 0.0475, 0.222, 0.955], ["O", 0.1863, 0.7463, 0.6847], ["O", 0.7705, 0.4971, 0.5339], ["O", 0.3731, 0.3972, 0.4499], ["O", 0.8383, 0.8257, 0.7323], ["O", 0.3324, 0.241, 0.6841], ["Sc", 0.9251, 0.407, 0.6709], ["Ta", 0.4954, 0.7815, 0.8941], ["Sc", 0.5657, 0.7272, 0.6167], ["O", 0.3679, 0.8637, 0.4541], ["Sc", 0.0284, 0.6817, 0.6547], ["O", 0.5779, 0.3686, 0.7253], ["Ta", 0.4666, 0.4037, 0.7781], ["Sc", 0.1983, 0.5031, 0.503]]}, "structure_after_r2scan": {"lattice_angstrom": [[10.88, 0.0, 0.0], [0.0, 10.88, 0.0], [0.0, 0.0, 31.162]], "sites_fractional": [["Si", 0.9837, 0.9783, 0.438], ["Si", 0.2667, 0.2861, 0.4383], ["Si", 0.9618, 0.478, 0.4403], ["Si", 0.2715, 0.7507, 0.4369], ["Si", 0.4686, 0.9679, 0.44], ["Si", 0.7612, 0.269, 0.4273], ["Si", 0.4954, 0.4757, 0.4366], ["Si", 0.7686, 0.7818, 0.4365], ["Si", 0.1195, 0.3836, 0.3949], ["Si", 0.3684, 0.1244, 0.399], ["Si", 0.1262, 0.8672, 0.3958], ["Si", 0.3891, 0.6244, 0.3933], ["Si", 0.6209, 0.3746, 0.3866], ["Si", 0.8796, 0.1203, 0.3932], ["Si", 0.6223, 0.8819, 0.3941], ["Si", 0.87, 0.6283, 0.3956], ["Si", 0.0017, 0.2508, 0.3499], ["Si", 0.2468, 0.9991, 0.3515], ["Si", 0.0004, 0.7471, 0.3503], ["Si", 0.252, 0.5037, 0.3503], ["Si", 0.493, 0.2417, 0.3492], ["Si", 0.7488, 0.0028, 0.3492], ["Si", 0.505, 0.7521, 0.3489], ["Si", 0.7507, 0.5051, 0.3483], ["Si", 0.125, 0.125, 0.3055], ["Si", 0.375, 0.375, 0.3055], ["Si", 0.125, 0.625, 0.3055], ["Si", 0.375, 0.875, 0.3055], ["Si", 0.625, 0.125, 0.3055], ["Si", 0.875, 0.375, 0.3055], ["Si", 0.625, 0.625, 0.3055], ["Si", 0.875, 0.875, 0.3055], ["Si", 0.0, 0.0, 0.2619], ["Si", 0.25, 0.25, 0.2619], ["Si", 0.0, 0.5, 0.2619], ["Si", 0.25, 0.75, 0.2619], ["Si", 0.5, 0.0, 0.2619], ["Si", 0.75, 0.25, 0.2619], ["Si", 0.5, 0.5, 0.2619], ["Si", 0.75, 0.75, 0.2619], ["Si", 0.125, 0.375, 0.2182], ["Si", 0.375, 0.125, 0.2182], ["Si", 0.125, 0.875, 0.2182], ["Si", 0.375, 0.625, 0.2182], ["Si", 0.625, 0.375, 0.2182], ["Si", 0.875, 0.125, 0.2182], ["Si", 0.625, 0.875, 0.2182], ["Si", 0.875, 0.625, 0.2182], ["Si", 0.0, 0.25, 0.1746], ["Si", 0.25, 0.0, 0.1746], ["Si", 0.0, 0.75, 0.1746], ["Si", 0.25, 0.5, 0.1746], ["Si", 0.5, 0.25, 0.1746], ["Si", 0.75, 0.0, 0.1746], ["Si", 0.5, 0.75, 0.1746], ["Si", 0.75, 0.5, 0.1746], ["Si", 0.125, 0.125, 0.1309], ["Si", 0.375, 0.375, 0.1309], ["Si", 0.125, 0.625, 0.1309], ["Si", 0.375, 0.875, 0.1309], ["Si", 0.625, 0.125, 0.1309], ["Si", 0.875, 0.375, 0.1309], ["Si", 0.625, 0.625, 0.1309], ["Si", 0.875, 0.875, 0.1309], ["Si", 0.0052, 0.9978, 0.0866], ["Si", 0.246, 0.2513, 0.0881], ["Si", 0.003, 0.4992, 0.0874], ["Si", 0.2513, 0.7475, 0.0857], ["Si", 0.5055, 0.9975, 0.0867], ["Si", 0.7497, 0.2468, 0.086], ["Si", 0.5034, 0.4973, 0.0854], ["Si", 0.7483, 0.7493, 0.0869], ["Si", 0.1266, 0.3757, 0.0421], ["Si", 0.3717, 0.1234, 0.0476], ["Si", 0.1286, 0.874, 0.0406], ["Si", 0.3771, 0.622, 0.041], ["Si", 0.6255, 0.3686, 0.0399], ["Si", 0.8828, 0.1245, 0.0432], ["Si", 0.6319, 0.8757, 0.0397], ["Si", 0.8713, 0.6189, 0.0453], ["Si", 0.9827, 0.2702, 0.9988], ["Si", 0.2765, 0.9878, 0.9996], ["Si", 0.9842, 0.7538, 0.0029], ["Si", 0.2772, 0.4704, 0.9981], ["Si", 0.4734, 0.2558, 0.0014], ["Si", 0.7919, 0.9751, 0.9995], ["Si", 0.48, 0.7715, 0.9996], ["Si", 0.7726, 0.4769, 0.9987], ["O", 0.5186, 0.8168, 0.8261], ["O", 0.504, 0.1684, 0.9591], ["Sc", 0.6725, 0.1372, 0.8278], ["O", 0.7386, 0.5875, 0.7601], ["Sc", 0.9486, 0.5277, 0.5566], ["Sc", 0.1321, 0.3958, 0.8022], ["O", 0.2252, 0.8183, 0.8126], ["O", 0.809, 0.5025, 0.8425], ["O", 0.8294, 0.3844, 0.7241], ["O", 0.136, 0.359, 0.7346], ["Ta", 0.3008, 0.8729, 0.6772], ["Ta", 0.4403, 0.06, 0.9158], ["O", 0.945, 0.3724, 0.8025], ["Sc", 0.7749, 0.6077, 0.8997], ["Ta", 0.9139, 0.3647, 0.8663], ["O", 0.9456, 0.4931, 0.9101], ["Ta", 0.9539, 0.9475, 0.717], ["O", 0.7758, 0.0301, 0.9504], ["O", 0.0893, 0.5062, 0.6629], ["Sc", 0.5922, 0.6413, 0.8061], ["O", 0.8361, 0.781, 0.8998], ["O", 0.0072, 0.5148, 0.4887], ["Ta", 0.429, 0.4324, 0.5815], ["O", 0.7343, 0.2471, 0.7794], ["O", 0.0355, 0.6757, 0.9623], ["O", 0.3538, 0.911, 0.8919], ["O", 0.0208, 0.9301, 0.7705], ["O", 0.6753, 0.2367, 0.4695], ["O", 0.3214, 0.2921, 0.5982], ["Sc", 0.2013, 0.9707, 0.7763], ["Sc", 0.883, 0.1926, 0.5989], ["O", 0.4898, 0.2312, 0.7923], ["O", 0.3696, 0.5109, 0.6385], ["O", 0.1327, 0.0203, 0.7042], ["O", 0.0628, 0.2759, 0.8635], ["O", 0.8746, 0.3701, 0.9872], ["O", 0.8646, 0.6078, 0.6807], ["Ta", 0.4948, 0.4609, 0.6778], ["Sc", 0.1992, 0.5321, 0.7146], ["O", 0.5302, 0.3358, 0.637], ["O", 0.3304, 0.021, 0.6451], ["O", 0.3148, 0.19, 0.888], ["Sc", 0.721, 0.2133, 0.7087], ["O", 0.0671, 0.2551, 0.6625], ["Ta", 0.781, 0.414, 0.7813], ["O", 0.6097, 0.4439, 0.8055], ["O", 0.7122, 0.7605, 0.5728], ["O", 0.1936, 0.0589, 0.8387], ["O", 0.8896, 0.8633, 0.9856], ["O", 0.7018, 0.7331, 0.4792], ["O", 0.9366, 0.3991, 0.6031], ["O", 0.5136, 0.7204, 0.9515], ["O", 0.5491, 0.5712, 0.5823], ["O", 0.9477, 0.6992, 0.5936], ["O", 0.5857, 0.7614, 0.7461], ["Ta", 0.6869, 0.3453, 0.5175], ["Ta", 0.8546, 0.9481, 0.9034], ["Sc", 0.1409, 0.1303, 0.5213], ["O", 0.2274, 0.1612, 0.767], ["O", 0.7074, 0.8036, 0.6539], ["O", 0.119, 0.7257, 0.8844], ["Ta", 0.4419, 0.1635, 0.6392], ["O", 0.2632, 0.0534, 0.9517], ["Sc", 0.6413, 0.6336, 0.5248], ["O", 0.2241, 0.514, 0.951], ["O", 0.059, 0.1985, 0.5726], ["O", 0.5432, 0.3317, 0.5486], ["O", 0.8552, 0.3715, 0.4502], ["O", 0.5061, 0.1208, 0.8617], ["Sc", 0.1306, 0.3447, 0.6044], ["O", 0.5761, 0.4958, 0.481], ["O", 0.7851, 0.2461, 0.5495], ["Ta", 0.7344, 0.6936, 0.7099], ["O", 0.6171, 0.6626, 0.8713], ["O", 0.781, 0.0085, 0.8555], ["O", 0.6021, 0.5947, 0.6745], ["O", 0.7262, 0.5411, 0.955], ["Sc", 0.1817, 0.8908, 0.8695], ["O", 0.2043, 0.2754, 0.4867], ["Ta", 0.5106, 0.9051, 0.7749], ["O", 0.4227, 0.5696, 0.7993], ["Ta", 0.8303, 0.8355, 0.6099], ["O", 0.9561, 0.8556, 0.6596], ["O", 0.3828, 0.884, 0.9888], ["O", 0.5154, 0.0106, 0.4888], ["O", 0.2234, 0.6623, 0.475], ["O", 0.3773, 0.3633, 0.9857], ["O", 0.5041, 0.0936, 0.586], ["Sc", 0.1328, 0.1509, 0.9064], ["O", 0.1235, 0.4798, 0.5601], ["O", 0.6341, 0.0148, 0.7769], ["O", 0.8452, 0.9971, 0.5955], ["O", 0.423, 0.7848, 0.6546], ["O", 0.2817, 0.0188, 0.5389], ["O", 0.1648, 0.5626, 0.7751], ["Ta", 0.4448, 0.9841, 0.5439], ["O", 0.0253, 0.9867, 0.8993], ["Sc", 0.2535, 0.6423, 0.8271], ["Ta", 0.3436, 0.1673, 0.8268], ["O", 0.8764, 0.8789, 0.4513], ["O", 0.3113, 0.346, 0.8126], ["O", 0.806, 0.2535, 0.6543], ["O", 0.7875, 0.2579, 0.8692], ["O", 0.3604, 0.8967, 0.7322], ["O", 0.361, 0.6737, 0.8803], ["O", 0.3495, 0.4989, 0.537], ["O", 0.3884, 0.0136, 0.7984], ["O", 0.8592, 0.0832, 0.7164], ["Ta", 0.1764, 0.204, 0.7083], ["O", 0.4732, 0.8299, 0.565], ["O", 0.5641, 0.1264, 0.6767], ["O", 0.1471, 0.5051, 0.8588], ["O", 0.042, 0.041, 0.4803], ["O", 0.5635, 0.9388, 0.9147], ["O", 0.374, 0.4736, 0.7245], ["Ta", 0.1024, 0.5801, 0.9141], ["O", 0.0402, 0.2209, 0.9542], ["O", 0.1805, 0.7434, 0.6834], ["O", 0.7686, 0.4981, 0.533], ["O", 0.3703, 0.3943, 0.4499], ["O", 0.8313, 0.8211, 0.7301], ["O", 0.3269, 0.2378, 0.6842], ["Sc", 0.9242, 0.3988, 0.6687], ["Ta", 0.4896, 0.774, 0.8937], ["Sc", 0.5609, 0.7287, 0.615], ["O", 0.3681, 0.8604, 0.4537], ["Sc", 0.0247, 0.6764, 0.6525], ["O", 0.57, 0.3655, 0.7252], ["Ta", 0.4606, 0.399, 0.7776], ["Sc", 0.1987, 0.496, 0.5004]]}, "definitions": "The barrier for holes is the channel's valence edge less the insulator's, and that for electrons is the insulator's conduction edge less the channel's. By our own rule, the glass's valence edge passes over one filled level for every 20 anions, which in oxides usually puts it 0.2 to 0.7 eV under the highest, and with nitrogen can put it further. Its conduction edge passes over up to as many empty levels that are spread over fewer than ten atoms.", "run_times": ["r²SCAN and HSE06 on the channel's crystal in our DFT code (8 atoms): 26 s on 16 vCPUs (Intel Xeon).", "melt, quench and vibrations of the glass with PET-MAD, 6 runs (102 atoms): 1,487 to 1,581 s each on 4 vCPUs (AMD EPYC).", "r²SCAN relaxation of the glass in our DFT code, 6 runs (102 atoms): 207 to 460 s each on 16 vCPUs (AMD EPYC).", "levels of the glass in our DFT code, once with HSE06 and twice with dielectric-dependent PBE0, 6 runs (102 atoms): 228 to 411 s each on 16 vCPUs (AMD EPYC).", "melt and quench of the insulator on the channel with PET-MAD, 10 runs (218 atoms): 449 to 1,263 s each on 16 vCPUs (AMD EPYC, Intel Xeon).", "r²SCAN relaxation of the stack in our DFT code, 10 runs (218 atoms): 136 to 573 s each on 16 vCPUs (AMD EPYC, Intel Xeon)."]}